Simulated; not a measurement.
{"formula": "TiSi", "space_group": "Pnma", "property": "dilute substitutional solute", "of": {"solute": "P"}, "method": {"name": "r²SCAN supercell, relaxed in a fixed cell and corrected for its strain", "program": "dft", "known_error": "In pure non-magnetic metals, plain r²SCAN missed 22 measured heats of solution by 0.13 eV on average and up to 0.5, 32 changes of volume by 0.6 Å³ and up to 3.8, with transition metals' the worst, and 18 bindings with a vacancy by 0.07 eV and up to 0.2, and all three heats at saturation were 0.3 to 0.7 eV too high; no compound was checked."}, "notes": ["One atom of P took the place of one of Si or Ti in a supercell of 64 atoms that repeats every 10.0 Å, and the atoms were relaxed in the fixed cell. Each of two unlike sites was calculated.", "No site between the atoms was calculated. Each relaxation kept its starting symmetry, so a lower form with less would have been missed. Zero-point motion and the entropy of vibrations are left out."], "structure": {"cell": {"a": 6.508, "b": 3.631, "c": 4.99}, "sites": [["Ti", "4c", 0.1759, 0.25, 0.1284], ["Si", "4c", 0.044, 0.25, 0.6448]], "relaxed_in": "r²SCAN", "starting_structure": "a calculated one from the Materials Project"}, "values": {"replaces": "Si", "heat_of_solution_from_its_element_eV": -1.12, "chemical_potential_of_the_replaced_atom_for_that_heat_from_its_element_eV": -0.59, "heat_of_solution_at_saturation_eV": 0.51, "change_of_volume_Å3_per_solute_atom": -2.4}, "ground_state": {"method": "r²SCAN", "program": "dft", "energy_above_hull_meV_per_atom": 0, "magnetic_order": "none"}, "notes_on_the_results": {"notes": ["Its heat of solution on Si is −1.12 eV, counted from black P (space group Cmce; measured enthalpies start from red P or else from white P, which lies higher), so dissolving it gives off heat. That is for the growth of the host that favours the solute most, with a chemical potential, counted from the element at 0 K, of −0.59 eV for Si, in equilibrium with solid Ti₅Si₄ from the Materials Project. It would be 2.17 eV on Ti, in the growth that favours each. At saturation the heat on Si is 0.51 eV, with chemical potentials, counted from the elements at 0 K, of −1.09 eV for P and −0.05 eV for Si, in equilibrium with solid TiP from the Materials Project. The higher that is, the less dissolves.", "Relaxing moves the nearest atoms: 2 Si by 0.03 Å outwards on average; 7 Ti by 0.03 Å inwards on average. By the cell's stress and the host's bulk modulus, each atom of P would shrink the crystal by 2.4 Å³, or 16% of a mean atom's volume. No moment was put on the solute."]}, "run_times": {"this_property": ["Choice of a supercell: 2 s on 16 vCPUs (Intel Xeon).", "r²SCAN single point, 3 runs (8 atoms, 1,152 k-points): 18 to 19 s each on 4 vCPUs (AMD EPYC), summing to 55 s.", "r²SCAN single point, 4 runs (64 atoms): from 75 s (3×3×3 k-mesh, spin-polarised) to 2.3 min (144 k-points) on 16 vCPUs (AMD EPYC), summing to 6.8 min.", "r²SCAN relaxation in a fixed cell, 4 runs (64 atoms, 3×3×3 k-mesh): from 38 s (4 steps) to 88 s (9 steps) on 16 vCPUs (AMD EPYC), summing to 3.6 min.", "Together these used 2.8 vCPU-hours.", "Its runs, timed or not, include those on the perfect crystal, but not any shared ones behind its elements' energies and its competing phases."]}}